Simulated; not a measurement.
{"formula": "Li2O2", "space_group": "P6_3/mmc", "property": "surface energy and band edges", "of": {"face": "(1 0 -1 2)", "termination": "O, with Li at 0.44 Å beneath it as cut"}, "method": {"name": "r²SCAN on a slab, with HSE06 for the band edges that are marked so", "program": "dft", "known_error": "In our tests on ten faces, ionisation energies were on average 0.4 eV off in HSE06 and 0.8 in r²SCAN, and up to 1.1 and 1.7 too low (MgO), and seven faces' affinities 0.3 and 0.4 eV off on average, and up to 0.9 and 1.2; the surface energy is untested."}, "notes": ["The band edges are the crystal's own, and leave out the face's states in the gap.", "The cut breaks 34.5 Li–O (1.95 to 2.12 Å) bonds per nm², for the two new faces together.", "The slab is bare and stoichiometric. A learned potential (PET-OMat) chose its cut and starting positions, from which r²SCAN relaxed it, with its middle held. A reconstruction may have been missed.", "The remaining notes are on the crystal's structure and ground state.", "The gap in r²SCAN is typically 20 to 30% too narrow, by our tests."], "structure": {"cell": {"a": 3.112, "c": 7.595}, "sites": [["Li", "2a", 0, 0, 0], ["Li", "2c", "1/3", "2/3", 0.25], ["O", "4f", "1/3", "2/3", 0.6494]], "relaxed_in": "r²SCAN", "starting_structure": "a calculated one from the Materials Project", "slab": {"atoms": 64, "thickness_A": 17.6, "surface_cell": {"a": 3.11, "b": 9.31, "gamma": 90.0}}}, "values": {"surface_energy_J_per_m2": 1.06, "ionisation_energy_eV": 5.36, "electron_affinity_eV": 2.53, "ionisation_energy_hse06_eV": 6.27, "electron_affinity_hse06_eV": 1.83, "gap_at_face_eV": 1.91, "filled_surface_states_above_valence_top_eV": 0.92, "tensile_surface_stress_averaged_over_directions_N_per_m": -0.2, "outer_atoms_move_out_from_slab_middle_A": {"O": -0.17}}, "ground_state": {"method": "r²SCAN", "program": "dft", "energy_above_hull_meV_per_atom": 0, "magnetic_order": "none"}, "run_times": {"this_property": ["The learned potential PET-OMat, first guess at the structure, which DFT may not use (8 atoms): 10 s on 4 vCPUs (AMD EPYC).", "The learned potential PET-OMat, screening and relaxations of candidate slabs, 3 runs (at most 128 atoms): from 97 s (1 face) to 11 min (13 faces) on 16 vCPUs (AMD EPYC), summing to 15 min.", "r²SCAN relaxation in a fixed cell, 6 runs (cell with vacuum): from 11 s (48 atoms, 18 k-points, 2 steps) to 69 s (112 atoms, 6 k-points, 4 steps) on 16 vCPUs, summing to 3.2 min.", "r²SCAN single point, 6 runs (cell with vacuum): from 8 s (40 atoms, 21 k-points) to 2.2 min (112 atoms, 12 k-points) on 16 vCPUs, summing to 3.4 min.", "r²SCAN single point, 6 runs: from 5 s (8 atoms, 231 k-points) to 45 s (32 atoms, 28 k-points, cell with vacuum) on 4 vCPUs (AMD EPYC), summing to 1.7 min.", "r²SCAN single point with band energies, 3 runs (cell with vacuum): from 18 s (48 atoms, 28 k-points, bands at 37 k-points) to 3.1 min (112 atoms, 12 k-points, bands at 20 k-points) on 16 vCPUs, summing to 3.8 min.", "r²SCAN single point with band energies, 2 runs (8 atoms, bands at 1 k-point): 1 s (192 k-points) and 1 s (147 k-points) on 4 vCPUs (AMD EPYC).", "HSE06 single point with band energies (8 atoms, 192 k-points, bands at 1 k-point): 6 s on 16 vCPUs (AMD EPYC).", "HSE06 single point, 3 runs (cell with vacuum): from 35 s (32 atoms, 12 k-points) to 4.7 min (80 atoms, 4 k-points) on 16 vCPUs (AMD EPYC), summing to 7.0 min.", "Together these used 8.7 vCPU-hours.", "These runs were for 3 cuts of its faces together."]}}